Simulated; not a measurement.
{"material": "amorphous SiO₂/largely crystalline HfO₂ with an oxide layer of 75% Sr and 25% B", "family": "dipole layers between amorphous silica and largely crystalline hafnia", "design": {"dopant": "B", "codopant": "Sr", "share": 75}, "added_cations_1e14_per_cm2": {"B": 1.81, "Sr": 5.44}, "method": "Learned potentials made this structure. NEP89 quenched the two films, and PET-MAD relaxed them, and then, with every mass set to 25 u, melted the middle of the stack at 5000 K, held it at 3200 K for 4.5 ps, cooled it to 1400 K in 9 ps and then to 100 K, and relaxed it. r²SCAN at 500 eV (PAW, Γ point, dipole correction) then relaxed it for up to 12 steps, towards 0.12 eV/Å. Atoms tagged 0 stayed where the potentials put them, and those tagged 2 moved as one body. The undoped stacks' and crystalline oxides' values were calculated beforehand in the DFT code, with the same PAW files. A threshold shift is the vacuum step of a blank, which is the same stack with a layer of HfO₂, less this stack's.", "check_against_measurements": "This method missed its check: for six elements, differences between mean shifts were 0.32 V off, where 0.25 was allowed and predicting no change gives 0.44. That supports a large change's direction, and not its size. The other quantities are unchecked. No measured shift was compared for B. Measured with Sr alone, in other stacks: the most negative of five caps of unknown dose (Kirsch et al., Applied Physics Letters, 2008), whose shifts were 0.25 to 0.6 V in size (Sivasubramani et al., VLSI Symposium 2007).", "limits": "There is no silicon channel, gate metal or fixed charge, and the layer was put at the interface by hand. The potentials have no explicit long-range electrostatics. PET-MAD's energies favour large dipoles more than r²SCAN's do, so it probably exaggerates differences between layers. The slab's free faces can set its gap. The melt's height is fixed by an assumed volume for each oxide, which the added thickness mostly repeats.", "note": "This is one small glass. Its step scatters from glass to glass by 0.6 to 1.2 V, depending on the layer, so only the mean of many is a prediction. A state's shares are as the DFT code divides it among the atoms, and another division would give other shares.", "zero_of_the_shifts": "The blank only adds HfO₂ to HfO₂, which should shift nothing, yet its vacuum step lies 0.26 ± 0.05 V from that of the stack with no layer, for an unknown cause. So the zero of these shifts is unsure by about that much, and those from the blank were mostly more negative than the measured ones.", "threshold_shift_of_all_cells_V": {"mean": -0.932, "standard_error": 0.089, "cells": 127, "mean_from_the_stack_with_no_layer": -0.661}, "r2SCAN": {"vacuum_step_hafnia_less_silica_eV": -1.211, "slab_gap_eV": 3.97, "highest_filled_state_shares": {"Si": 0.04, "O": 0.95, "Hf": 0.0, "Sr": 0.01, "B": 0.0}, "lowest_empty_state_shares": {"Si": 0.0, "O": 0.4, "Hf": 0.6, "Sr": 0.0, "B": 0.0}, "threshold_shift_V": -0.655, "largest_force_left_eV_per_angstrom": 0.099, "dopants": {"B": {"effective_coordination_number": 2.98, "oxygen_bond_angstrom": 1.381, "share_of_its_oxygens_on_Si": 0.17, "share_of_its_oxygens_on_Hf": 0.83}, "Sr": {"effective_coordination_number": 5.5, "oxygen_bond_angstrom": 2.541, "share_of_its_oxygens_on_Si": 0.64, "share_of_its_oxygens_on_Hf": 0.48}}, "Si_O_Si_bridges": 42, "oxygens_on_one_Si": 12, "O_O_bonds": 0}, "structure_from_the_learned_potentials": {"cell_angstrom": [10.5, 10.5, 29.0], "elements": "Si O O O O Si O Si O O O O O O O O Si O O O O Si Si O Si Si Si Si O O O O O O O O O Si O O O Si Si O O O Si O Si Si Si Si O O Si O O O O O O O Si Si O O Si Si O Si O O O O O O O Hf O O O O O O Hf Hf Hf Hf Hf Hf Hf O O Hf Hf Hf Hf Hf Hf Hf Hf Hf Hf O O O O O Hf O O O Hf O O Hf O O O O O O O O O O O O O Hf O O Hf O O O O O Hf O O O O O O O Sr O O O Sr O Sr O O Sr Sr O B B Sr", "tags": "00000110011001011111111110001000100000011011111001110100100101001111111022111212111212111222212111111221221221112122111222122212221122221112211211111111111111111", "positions_angstrom": [[9.438, 1.567, 7.34], [3.667, 6.087, 7.5], [10.252, 8.343, 5.72], [7.912, 2.169, 7.493], [0.241, 3.894, 8.621], [2.309, 8.24, 13.166], [7.5, 10.386, 15.752], [0.986, 3.529, 7.248], [6.335, 0.138, 7.254], [6.606, 5.396, 11.416], [3.693, 9.058, 12.831], [3.45, 8.221, 9.023], [4.907, 9.695, 5.363], [1.367, 2.057, 10.823], [9.073, 8.654, 8.219], [2.368, 4.109, 12.169], [1.304, 5.391, 12.265], [1.733, 8.357, 14.672], [0.504, 5.347, 10.845], [5.51, 7.78, 11.605], [2.336, 6.677, 12.477], [6.276, 6.782, 10.605], [5.188, 6.731, 15.624], [0.319, 5.299, 13.507], [9.982, 4.866, 9.683], [6.342, 1.71, 7.61], [2.511, 9.424, 8.433], [1.383, 8.343, 5.923], [1.304, 9.058, 12.183], [2.467, 2.821, 7.37], [5.47, 8.047, 7.303], [5.261, 2.635, 6.794], [5.947, 8.158, 16.084], [9.355, 0.16, 6.559], [1.267, 4.969, 6.574], [10.402, 2.577, 6.484], [9.43, 6.233, 8.96], [3.481, 10.419, 5.774], [10.253, 1.352, 8.734], [1.75, 10.304, 9.53], [5.294, 6.348, 9.412], [2.72, 5.62, 6.253], [7.357, 8.915, 16.367], [8.675, 4.081, 10.312], [5.844, 1.752, 9.156], [5.305, 0.155, 11.284], [2.602, 2.466, 11.839], [7.583, 8.795, 5.974], [6.082, 9.27, 6.439], [5.437, 1.7, 10.71], [5.222, 9.261, 12.283], [9.01, 7.68, 9.478], [2.229, 6.995, 5.489], [10.09, 0.155, 11.119], [9.071, 9.065, 6.63], [2.196, 9.582, 5.204], [2.765, 1.686, 13.195], [1.453, 8.596, 7.529], [3.56, 4.339, 5.586], [7.488, 7.604, 9.995], [3.37, 10.364, 7.415], [9.893, 8.099, 10.732], [4.518, 7.212, 8.312], [3.714, 2.834, 6.273], [9.404, 8.943, 13.233], [8.219, 4.09, 12.966], [10.228, 9.197, 11.896], [7.574, 3.992, 11.531], [4.021, 2.46, 10.982], [0.598, 0.849, 10.044], [6.152, 9.587, 13.498], [3.457, 1.497, 5.344], [0.317, 9.834, 21.769], [3.821, 2.06, 21.977], [3.893, 3.636, 18.269], [9.062, 8.618, 20.014], [8.643, 7.983, 16.125], [7.32, 0.588, 23.358], [5.648, 3.442, 20.189], [7.316, 9.834, 21.771], [0.308, 3.494, 18.054], [7.383, 6.383, 18.13], [2.033, 3.434, 20.098], [5.568, 6.995, 23.789], [7.326, 4.865, 19.608], [3.819, 0.587, 23.357], [9.316, 2.045, 18.448], [7.352, 10.218, 19.708], [9.2, 7.333, 18.266], [2.068, 8.426, 22.254], [9.069, 3.179, 22.273], [9.067, 4.553, 23.743], [2.07, 1.738, 23.793], [6.821, 4.009, 15.898], [5.569, 8.425, 22.253], [0.27, 9.833, 19.573], [2.132, 2.483, 18.172], [5.449, 2.172, 18.57], [5.655, 7.478, 18.414], [3.776, 4.87, 19.776], [3.894, 9.852, 19.652], [7.318, 5.845, 23.368], [3.818, 5.845, 23.368], [5.666, 8.662, 20.131], [9.068, 6.994, 23.789], [5.567, 9.799, 23.72], [6.321, 5.806, 14.909], [2.066, 4.553, 23.742], [5.57, 3.177, 22.274], [7.358, 1.292, 18.31], [2.2, 5.966, 19.422], [6.813, 3.773, 17.899], [0.318, 5.844, 23.367], [5.471, 5.992, 19.781], [3.816, 4.585, 21.788], [0.319, 0.588, 23.357], [9.165, 0.65, 19.911], [0.097, 8.854, 17.845], [4.651, 3.685, 15.085], [0.317, 4.586, 21.787], [5.568, 4.553, 23.742], [7.319, 4.587, 21.787], [5.573, 0.64, 19.926], [0.319, 2.063, 21.978], [9.071, 9.798, 23.722], [2.067, 6.994, 23.787], [0.674, 1.008, 18.462], [3.819, 7.308, 21.972], [0.317, 7.308, 21.97], [9.069, 8.424, 22.254], [9.255, 1.418, 16.331], [8.912, 3.396, 19.944], [2.07, 3.177, 22.274], [9.069, 1.737, 23.795], [7.318, 7.308, 21.971], [7.32, 2.063, 21.979], [7.302, 2.15, 15.15], [4.924, 1.955, 16.59], [0.403, 4.946, 19.503], [5.571, 1.737, 23.796], [2.07, 9.8, 23.722], [2.058, 9.051, 20.119], [7.225, 9.016, 18.02], [3.814, 9.833, 21.769], [4.722, 6.185, 17.099], [3.915, 6.864, 14.72], [4.443, 5.21, 13.084], [9.133, 5.93, 19.864], [6.566, 2.679, 11.442], [8.606, 4.611, 15.729], [2.252, 7.188, 16.885], [0.163, 6.143, 17.829], [10.379, 9.65, 15.361], [3.437, 1.061, 18.742], [3.989, 8.624, 18.108], [8.662, 6.472, 14.008], [4.916, 0.934, 14.288], [2.664, 2.72, 16.213], [7.995, 1.187, 15.806], [4.02, 2.876, 15.996], [9.987, 3.267, 14.448]]}, "structure_after_r2SCAN": {"cell_angstrom": [10.5, 10.5, 29.0], "elements": "Si O O O O Si O Si O O O O O O O O Si O O O O Si Si O Si Si Si Si O O O O O O O O O Si O O O Si Si O O O Si O Si Si Si Si O O Si O O O O O O O Si Si O O Si Si O Si O O O O O O O Hf O O O O O O Hf Hf Hf Hf Hf Hf Hf O O Hf Hf Hf Hf Hf Hf Hf Hf Hf Hf O O O O O Hf O O O Hf O O Hf O O O O O O O O O O O O O Hf O O Hf O O O O O Hf O O O O O O O Sr O O O Sr O Sr O O Sr Sr O B B Sr", "tags": "00000110011001011111111110001000100000011011111001110100100101001111111022111212111212111222212111111221221221112122111222122212221122221112211211111111111111111", "positions_angstrom": [[9.438, 1.567, 7.34], [3.667, 6.087, 7.5], [10.252, 8.343, 5.72], [7.912, 2.169, 7.493], [0.241, 3.894, 8.621], [2.445, 8.326, 13.062], [7.787, 10.582, 15.499], [0.986, 3.529, 7.248], [6.335, 0.138, 7.254], [6.693, 5.436, 11.374], [3.789, 9.198, 12.746], [3.45, 8.221, 9.023], [4.907, 9.695, 5.363], [1.462, 2.128, 10.752], [9.073, 8.654, 8.219], [2.444, 4.192, 12.101], [1.431, 5.512, 12.149], [1.846, 8.424, 14.552], [0.619, 5.428, 10.746], [5.53, 7.817, 11.556], [2.481, 6.782, 12.325], [6.345, 6.826, 10.586], [5.38, 6.956, 15.406], [0.451, 5.504, 13.389], [10.031, 4.89, 9.678], [6.342, 1.71, 7.61], [2.511, 9.424, 8.433], [1.383, 8.343, 5.923], [1.42, 9.144, 12.095], [2.467, 2.821, 7.37], [5.47, 8.047, 7.303], [5.261, 2.635, 6.794], [6.178, 8.356, 15.88], [9.355, 0.16, 6.559], [1.267, 4.969, 6.574], [10.402, 2.577, 6.484], [9.43, 6.233, 8.96], [3.481, 10.419, 5.774], [10.253, 1.352, 8.734], [1.781, 10.336, 9.514], [5.374, 6.385, 9.384], [2.72, 5.62, 6.253], [7.586, 9.124, 16.12], [8.777, 4.09, 10.373], [5.907, 1.804, 9.156], [5.39, 0.247, 11.275], [2.688, 2.551, 11.779], [7.583, 8.795, 5.974], [6.082, 9.27, 6.439], [5.517, 1.781, 10.701], [5.318, 9.318, 12.232], [9.078, 7.697, 9.481], [2.229, 6.995, 5.489], [10.159, 0.24, 11.102], [9.071, 9.065, 6.63], [2.196, 9.582, 5.204], [2.873, 1.763, 13.125], [1.453, 8.596, 7.529], [3.56, 4.339, 5.586], [7.587, 7.669, 10.087], [3.37, 10.364, 7.415], [10.042, 8.155, 10.659], [4.518, 7.212, 8.312], [3.714, 2.834, 6.273], [9.521, 9.026, 13.146], [8.293, 4.179, 13.009], [10.348, 9.27, 11.816], [7.662, 4.045, 11.572], [4.115, 2.568, 10.938], [0.661, 0.914, 10.016], [6.308, 9.62, 13.403], [3.457, 1.497, 5.344], [0.568, 10.114, 21.511], [4.072, 2.34, 21.719], [4.13, 3.885, 18.006], [9.303, 8.88, 19.769], [8.87, 8.184, 15.915], [7.571, 0.868, 23.1], [5.883, 3.702, 19.931], [7.567, 10.114, 21.513], [0.537, 3.738, 17.789], [7.612, 6.63, 17.898], [2.278, 3.699, 19.841], [5.819, 7.275, 23.531], [7.549, 5.126, 19.354], [4.07, 0.867, 23.098], [9.556, 2.291, 18.228], [7.59, 10.475, 19.45], [9.432, 7.58, 18.036], [2.319, 8.706, 21.996], [9.32, 3.459, 22.015], [9.318, 4.833, 23.485], [2.321, 2.018, 23.535], [7.064, 4.239, 15.647], [5.82, 8.705, 21.995], [0.512, 10.089, 19.329], [2.364, 2.73, 17.936], [5.68, 2.42, 18.316], [5.891, 7.737, 18.171], [4.017, 5.125, 19.51], [4.139, 10.115, 19.401], [7.569, 6.125, 23.11], [4.069, 6.125, 23.109], [5.92, 8.928, 19.876], [9.319, 7.274, 23.531], [5.818, 10.079, 23.462], [6.499, 6.015, 14.693], [2.317, 4.833, 23.484], [5.821, 3.457, 22.016], [7.602, 1.533, 18.046], [2.433, 6.219, 19.178], [7.034, 4.016, 17.652], [0.569, 6.124, 23.108], [5.703, 6.256, 19.542], [4.068, 4.865, 21.53], [0.57, 0.868, 23.099], [9.402, 0.904, 19.674], [0.326, 9.105, 17.61], [4.857, 3.84, 14.815], [0.568, 4.866, 21.529], [5.819, 4.833, 23.484], [7.57, 4.867, 21.529], [5.817, 0.903, 19.673], [0.57, 2.343, 21.72], [9.322, 10.078, 23.464], [2.318, 7.274, 23.529], [0.92, 1.261, 18.243], [4.07, 7.588, 21.714], [0.568, 7.588, 21.712], [9.32, 8.704, 21.996], [9.507, 1.632, 16.122], [9.164, 3.663, 19.7], [2.321, 3.457, 22.015], [9.32, 2.017, 23.537], [7.569, 7.588, 21.713], [7.572, 2.343, 21.721], [7.513, 2.345, 15.0], [5.104, 2.147, 16.356], [0.628, 5.194, 19.245], [5.822, 2.017, 23.538], [2.321, 10.08, 23.464], [2.305, 9.308, 19.861], [7.467, 9.26, 17.767], [4.065, 10.113, 21.511], [4.921, 6.426, 16.885], [4.105, 7.084, 14.506], [4.544, 5.348, 12.934], [9.37, 6.19, 19.623], [6.642, 2.735, 11.476], [8.834, 4.858, 15.616], [2.477, 7.444, 16.744], [0.39, 6.386, 17.588], [10.604, 9.874, 15.177], [3.666, 1.32, 18.516], [4.247, 8.902, 17.854], [8.845, 6.676, 13.847], [5.246, 1.166, 14.056], [2.856, 2.962, 15.972], [8.242, 1.393, 15.614], [4.213, 3.066, 15.747], [10.318, 3.508, 14.464]]}, "run_times": ["melt and quench of 2 cells with the learned potential PET-MAD, 64 runs (161 atoms): 2,542 to 6,473 s each on 4 vCPUs (AMD EPYC, Intel Xeon).", "r²SCAN relaxation, 127 runs (161 atoms): 115 to 875 s each on 16 vCPUs (AMD EPYC, Intel Xeon).", "HSE06 single point, 4 runs (161 atoms): 391 to 465 s each on 16 vCPUs (AMD EPYC)."]}